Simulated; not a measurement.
{"formula": "SrSnO3", "space_group": "C2/m", "property": "refractive index and optical absorption", "method": {"name": "r²SCAN by independent particles, moved to HSE06's gap, without excitons, local fields, phonons or spin–orbit coupling", "program": "dft", "known_error": "In our tests on 54 crystals with direct gaps over 1.2 eV, it missed the refractive index measured below the gap by 3% on average, while Abbe numbers were about a quarter too high, and absorption near the edge was often only half the measured."}, "notes": ["The onsets share the error of HSE06's gap. In our tests on 31 oxides and halides of Zn, Cd, Ga, In, Ge, Sn or Sb, HSE06's gap was nearly always narrower than the measured one, by 0.55 eV on average.", "The remaining notes are on the crystal's structure and ground state.", "The gap in r²SCAN is typically 20 to 30% too narrow, by our tests."], "structure": {"cell": {"a": 11.281, "b": 3.937, "c": 6.753, "beta": 96.75}, "sites": [["Sr", "4i", 0.1287, 0, 0.3755], ["Sn", "4i", 0.3709, 0, 0.0871], ["O", "4i", 0.1757, 0, 0.9769], ["O", "4i", 0.3407, 0, 0.3733], ["O", "4i", 0.4461, 0, 0.8195]], "relaxed_in": "r²SCAN", "starting_structure": "a calculated one from the Alexandria database"}, "values": {"refractive_index_at_long_wavelengths": 1.86, "electronic_permittivity": 3.45, "refractive_index_at_589_nm": 1.89, "refractive_index_at_589_nm_by_polarisation": {"along b": 1.87, "nearly perpendicular to the ab plane": 1.87, "at 8° from a": 1.93}, "birefringence_at_long_wavelengths": 0.051, "birefringence_at_589_nm": 0.056, "abbe_number": 34, "onset_of_direct_absorption_at_1_per_μm_eV": 4.3, "onset_above_band_gap_eV": 0.41, "onset_of_direct_absorption_at_10_per_μm_eV": 5.04, "direct_absorption_at_589_nm_per_μm": 0, "efficiency_of_an_ideal_solar_cell_0.5_μm_thick_by_direct_absorption_percent": 0.0}, "ground_state": {"method": "r²SCAN", "program": "dft", "energy_above_hull_meV_per_atom": 124, "magnetic_order": "none"}, "notes_on_the_results": {"notes": ["Every transition is moved up by 0.99 eV, which makes the least direct gap 4.23 eV, as in HSE06. The band gap in HSE06 is 3.90 eV, and without phonons nothing is absorbed between the two.", "The transition across r²SCAN's least direct gap, at Γ, is allowed: its Kane energy 2|p|²/m is 1.80 eV, as a mean over polarisations. That is summed over the 2 transitions within about 0.03 eV of the lowest.", "Some polarisation reaches 1 per μm at 4.25 eV, and at 4.49 eV all of them do, a spread of 0.24 eV. The first polarisation lies at 37° from a and the last along b, 90° apart.", "Up to 11 eV, the mean ε₂, smoothed by 0.1 eV, has a peak of 4.3 at 10.3 eV.", "The remaining notes are on the crystal's structure and ground state.", "The crystal lies 124 meV per atom above another structure of this formula, a measured one (COD 9014162) in space group Pnma."]}, "run_times": {"this_property": ["HSE06 single point with band energies (10 atoms, 72 k-points, bands at 6 k-points): 20 s on 16 vCPUs (Intel Xeon).", "r²SCAN single point with independent-particle optics (10 atoms, 120 k-points, 60-point k-mesh for the optics, 84 bands, k·p interpolation between the k-points): 27 s on 4 vCPUs (Intel Xeon).", "r²SCAN single point with independent-particle optics (10 atoms, 120 k-points, 1 k-point for the optics, 27 empty bands): 11 s on 4 vCPUs (Intel Xeon).", "Together these used 7.9 vCPU-minutes."]}}